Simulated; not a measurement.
{"formula": "FeGa2TeO8", "space_group": "Cmmm", "property": "Bader charges", "method": {"name": "r²SCAN+U (U = 2.5 eV on Fe), with Bader's analysis of the density", "program": "our DFT code", "known_error": "In our tests on over 100 crystals, our DFT code's and VASP's mean charges of an element differed by 0.01 e in the median, and by about 0.3 e at most, in perchlorates, where our DFT code's match a calculation with all the electrons."}, "notes": ["Sites are numbered by element in the order of the structure's list, and are given only where an element's atoms differ by 0.05 e or more.", "A Bader charge is not an oxidation state: in a salt it's usually smaller, and in an alloy it also counts how the atoms share the space.", "Our own script averages the atoms' charges, and gives any maximum of the density on a bond between two like atoms of a non-metal or metalloid to those atoms.", "Electrons between the atoms, as in an electride, count as an atom's unless the density has a maximum there.", "The values leave out spin–orbit coupling.", "The remaining notes are on the crystal's structure and ground state.", "r²SCAN+U can choose the wrong magnetic order, or give one to a crystal that really has none."], "caution": "The crystal's structure or ground state is in some doubt; see the notes after the results.", "values": {"mean_charges_e": {"Fe": 2.01, "Ga": 2.07, "Te": 3.49, "O": -1.2}, "charges_of_unlike_sites_e": {"O1": -1.13, "O2": -1.26, "O3": -1.21}, "mean_basin_volumes_Å3": {"Fe": 7.2, "Ga": 6.9, "Te": 8.3, "O": 11.8}}, "structure": {"cell": {"a": 6.261, "b": 6.53, "c": 6.051}, "sites": [["Fe", "2a", 0, 0, 0], ["Ga", "4l", 0, 0.5, 0.2462], ["Te", "2d", 0, 0, 0.5], ["O", "4g", 0.301, 0, 0], ["O", "4h", 0.3046, 0, 0.5], ["O", "8n", 0, 0.1928, 0.2585]], "relaxed_in": "r²SCAN+U (U = 2.5 eV on Fe)", "starting_structure": "a calculated one from the Alexandria database"}, "ground_state": {"method": "r²SCAN+U", "program": "our DFT code", "energy_above_hull_meV_per_atom": 83, "magnetic_order": "antiferromagnetic", "kind_of_order_is_decided_in_this_method": false}, "notes_on_the_results": {"notes": ["The remaining notes are on the crystal's structure and ground state.", "The magnetic order is undecided, since the lowest states are too close to rank with confidence.", "The ground state's Fermi level lies about 1.2 eV below a gap of about 1.0 eV, with 2 holes between them for every 24 atoms.", "The crystal comes out as a metal with its U, which suits insulators: a U favours moments, and an order of charges or orbitals that would open a gap can be missed."]}, "run_times": {"this_property": ["Our DFT code, r²SCAN+U single point with Bader charges (24 atoms, 384 k-points, spin-polarised): 78 s on 16 vCPUs (Intel Xeon)."]}}